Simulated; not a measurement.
{"series": "Permittivity and gap: perovskite SrHfO₃ with 1 M for Hf and 2 Nb for Hf in 8 formula units, in the lowest arrangement found, stress-free", "what_changes": "M", "about": "These values are gathered from the members' own records, and the series may have further members that aren't given here. A pair of members is compared in the methods that have both. The methods disagree on it if two put it in opposite orders, each by more than any stated margin, and it's otherwise too close to tell if one is within that margin. Signs are counted likewise. A percentage is null where the mean size is within the margin. Agreement between methods doesn't show that they're right.", "quantities": [{"quantity": "1000 over the mean static permittivity", "methods_and_checks": ["DFT in VASP at 0 K, in small ordered cells, from structures that the learned potential PET-MAD proposed. Each functional has its own relaxations. A ferroelectric cell's permittivity is that of one frozen domain. So a dopant or strain that makes it more polar can lower it here, and yet raise it at room temperature, by bringing the Curie point nearer. No such permittivity has a check against measurements. Of the checks against measurements that bear on such cells, r²SCAN+rVV10 passed 2 and missed 1, as the members' records say. It missed the check of changes with doping and alloying. A doped cell is one arrangement in one shape of cell, either of which can decide the sign of a change."], "members": [{"member": "Mg", "note": "As the cell repeats, its added Mg and Nb atoms form endless sheets of sites under 4 Å apart.", "r²SCAN+rVV10": 28.4, "PBEsol": 26.1, "LDA": 29.2}, {"member": "Zn", "note": "As the cell repeats, its added Zn and Nb atoms form endless sheets of sites under 4 Å apart.", "r²SCAN+rVV10": 26.9, "PBEsol": 24.5, "LDA": 27.7}], "agreement": {"margin": 0.4, "all methods": {"on_each_member's_sign": {"agree": 2, "disagree": 0}, "on_each_pair's_order": {"agree": 1, "disagree": 0}}, "PBEsol against r²SCAN+rVV10": {"on_each_member's_sign": {"agree": 2, "disagree": 0}, "on_each_pair's_order": {"agree": 1, "disagree": 0}, "mean_difference": -2.35, "mean_absolute_difference_as_percent_of_the_mean_size": 8.5, "mean_absolute_difference_in_changes_between_members_as_percent_of_their_mean_size": 6.7}, "LDA against r²SCAN+rVV10": {"on_each_member's_sign": {"agree": 2, "disagree": 0}, "on_each_pair's_order": {"agree": 1, "disagree": 0}, "mean_difference": 0.8, "mean_absolute_difference_as_percent_of_the_mean_size": 2.9, "mean_absolute_difference_in_changes_between_members_as_percent_of_their_mean_size": 0.0}}}, {"quantity": "the permittivity between fields of ±1 MV/cm along the most polarisable axis", "methods_and_checks": ["DFT in VASP at 0 K, in small ordered cells, from structures that the learned potential PET-MAD proposed. Each functional has its own relaxations. For such cells it has no check against measurements. A doped cell is one arrangement in one shape of cell, either of which can decide the sign of a change."], "members": [{"member": "Mg", "note": "As the cell repeats, its added Mg and Nb atoms form endless sheets of sites under 4 Å apart.", "r²SCAN+rVV10": 37.1, "PBEsol": 40.3, "LDA": 35.8}, {"member": "Zn", "note": "As the cell repeats, its added Zn and Nb atoms form endless sheets of sites under 4 Å apart.", "r²SCAN+rVV10": 37.4, "PBEsol": 41.5, "LDA": 37.2}], "agreement": {"margin": 1.1, "all methods": {"on_each_member's_sign": {"agree": 2, "disagree": 0}, "on_each_pair's_order": {"agree": 0, "disagree": 0, "too_close_to_tell": 1}}, "PBEsol against r²SCAN+rVV10": {"on_each_member's_sign": {"agree": 2, "disagree": 0}, "on_each_pair's_order": {"agree": 0, "disagree": 0, "too_close_to_tell": 1}, "mean_difference": 3.65, "mean_absolute_difference_as_percent_of_the_mean_size": 9.8, "mean_absolute_difference_in_changes_between_members_as_percent_of_their_mean_size": null}, "LDA against r²SCAN+rVV10": {"on_each_member's_sign": {"agree": 2, "disagree": 0}, "on_each_pair's_order": {"agree": 0, "disagree": 0, "too_close_to_tell": 1}, "mean_difference": -0.75, "mean_absolute_difference_as_percent_of_the_mean_size": 2.0, "mean_absolute_difference_in_changes_between_members_as_percent_of_their_mean_size": null}}}, {"quantity": "the gap, in eV", "methods_and_checks": ["DFT in VASP at 0 K, in small ordered cells, from structures that the learned potential PET-MAD proposed. Each functional has its own relaxations, but for the hybrids and any G₀W₀, which are on the r²SCAN+rVV10 structures. Of the checks against measurements that bear on such cells, HSE06 passed 1 and missed none, as the members' records say. A doped cell is one arrangement in one shape of cell, either of which can decide the sign of a change."], "members": [{"member": "Mg", "note": "As the cell repeats, its added Mg and Nb atoms form endless sheets of sites under 4 Å apart.", "r²SCAN+rVV10": 3.49, "PBEsol": 3.07, "LDA": 3.05, "HSE06": 4.55, "dielectric-dependent hybrid": 5.02}, {"member": "Zn", "note": "As the cell repeats, its added Zn and Nb atoms form endless sheets of sites under 4 Å apart.", "r²SCAN+rVV10": 2.71, "PBEsol": 2.34, "LDA": 2.25, "HSE06": 3.93, "dielectric-dependent hybrid": 4.35}], "agreement": {"margin": 0.02, "all methods": {"on_each_member's_sign": {"agree": 2, "disagree": 0}, "on_each_pair's_order": {"agree": 1, "disagree": 0}}, "PBEsol against r²SCAN+rVV10": {"on_each_member's_sign": {"agree": 2, "disagree": 0}, "on_each_pair's_order": {"agree": 1, "disagree": 0}, "mean_difference": -0.395, "mean_absolute_difference_as_percent_of_the_mean_size": 12.7, "mean_absolute_difference_in_changes_between_members_as_percent_of_their_mean_size": 6.4}, "LDA against r²SCAN+rVV10": {"on_each_member's_sign": {"agree": 2, "disagree": 0}, "on_each_pair's_order": {"agree": 1, "disagree": 0}, "mean_difference": -0.45, "mean_absolute_difference_as_percent_of_the_mean_size": 14.5, "mean_absolute_difference_in_changes_between_members_as_percent_of_their_mean_size": 2.6}, "HSE06 against r²SCAN+rVV10": {"on_each_member's_sign": {"agree": 2, "disagree": 0}, "on_each_pair's_order": {"agree": 1, "disagree": 0}, "mean_difference": 1.14, "mean_absolute_difference_as_percent_of_the_mean_size": 36.8, "mean_absolute_difference_in_changes_between_members_as_percent_of_their_mean_size": 20.5}, "dielectric-dependent hybrid against r²SCAN+rVV10": {"on_each_member's_sign": {"agree": 2, "disagree": 0}, "on_each_pair's_order": {"agree": 1, "disagree": 0}, "mean_difference": 1.58, "mean_absolute_difference_as_percent_of_the_mean_size": 51.1, "mean_absolute_difference_in_changes_between_members_as_percent_of_their_mean_size": 14.1}}}]}